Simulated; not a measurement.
{"formula": "Mn6Co5Pt", "space_group": "Immm", "property": "orbital make-up of the electronic states", "method": {"name": "r²SCAN, with Löwdin's projections of the states", "program": "our DFT code", "known_error": "In our tests on 61 crystals, our DFT code and VASP agreed within 0.05 eV on a centre and 1 point on a share nine times in ten, but another choice of orbitals often changes a share by 10 to 60% of itself, and typically moves a centre by 0.1 eV, or by 0.3 for an early metal's d and 0.7 for a metal's p."}, "notes": ["Our DFT code projects the states on free atoms' orbitals, made orthogonal by Löwdin's method, and our own script averages over energy, so counts and shares are approximate.", "A shell's centre is the mean energy of the middle 80% of its filled states, over all its element's atoms, and its marks are the means around their 10% and 90% points. Its count includes its share of the bonds, so a formally empty shell has one too.", "Energies are from the Fermi level, and states are counted down to −12 eV. A shell may have gaps between its marks, so its centre is a mean and needn't be a level. Weight in a distant band can pull a mark far out, and the centre too.", "Densities of states are of both spins, and are converged to about 5%, except beside narrow peaks and in dips. Those at the Fermi level are averaged over about 0.1 eV, so beside a steep edge they take in its tail.", "The rest of the states lies in shells that aren't named, such as most elements' outer s, or in no orbital, as between the atoms. Most metals' empty p shells aren't projected on, so their neighbours' counts and shares take in part of that weight.", "These states are calculated without spin–orbit coupling, which would split Pt 5d.", "The remaining notes are on the crystal's structure and ground state.", "r²SCAN puts the magnetic metals Cr, Fe and Co too low in energy beside many of their compounds, so one that has been made can seem unstable, most of all where that element is among its competing phases.", "r²SCAN can give a metal moments that are too large, or that the real one lacks, and can choose the wrong order.", "r²SCAN's large moments on Mn made several metals' volumes over 5% too large in our tests."], "values": {"filled_shells": {"Mn 3d": {"electrons_per_atom": 5.7, "centre_eV": -2.12, "lower_mark_eV": -4.3, "upper_mark_eV": -0.6}, "Co 3d": {"electrons_per_atom": 7.9, "centre_eV": -1.72, "lower_mark_eV": -3.7, "upper_mark_eV": -0.6}, "Pt 5d": {"electrons_per_atom": 9.0, "centre_eV": -4.08, "lower_mark_eV": -5.4, "upper_mark_eV": -1.3}}, "states_at_the_fermi_level_per_eV_per_atom": 0.74, "mean_states_per_eV_per_atom_in_ranges_from_the_fermi_level": {"−1.5 to 0 eV": 2.09, "−0.3 to 0 eV": 0.83, "0 to 0.3 eV": 0.6, "0 to 1.5 eV": 0.28}, "shares_at_the_fermi_level_percent": {"Mn 3d": 42, "Co 3d": 42, "Pt 5d": 4, "the rest": 12}, "states_at_the_fermi_level_per_eV_per_atom_of_its_element": {"Mn 3d": 0.62, "Co 3d": 0.74, "Pt 5d": 0.35}}, "structure": {"cell": {"a": 4.09, "b": 5.802, "c": 12.247}, "sites": [["Mn", "4g", 0, 0.2357, 0], ["Mn", "8l", 0, 0.257, 0.3283], ["Co", "2b", 0, 0.5, 0.5], ["Co", "4i", 0, 0, 0.1674], ["Co", "4j", 0.5, 0, 0.3349], ["Pt", "2c", 0.5, 0.5, 0]], "relaxed_in": "r²SCAN", "starting_structure": "a calculated one from the Alexandria database"}, "ground_state": {"method": "r²SCAN", "program": "our DFT code", "energy_above_hull_meV_per_atom": 70, "magnetic_order": "ferromagnetic"}, "notes_on_the_results": {"notes": ["Within 1.5 eV of the Fermi level the density of states, per eV and atom and averaged over about 0.1 eV, is highest (3.07) at −1.05 eV. It stays above half of that from −1.78 to −0.48 eV, which reaches beyond those 1.5 eV. Within 1.5 eV of the Fermi level it is lowest (0.15) at +0.65 eV."]}, "run_times": {"this_property": ["Our DFT code, r²SCAN single point with density of states (12 atoms, 9×9×9 k-mesh, 17×17×17 k-mesh for the density of states, spin-polarised): 4.6 min on 16 vCPUs (Intel Xeon)."]}}